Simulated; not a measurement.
{"formula": "KBCl4", "space_group": "P2_1/m", "property": "spin–orbit splittings at the band edges", "method": {"name": "r²SCAN with spin–orbit coupling", "program": "dft", "known_error": "In our tests on 11 semiconductors with no atom heavier than tellurium, r²SCAN's split-off energies were typically 5% under the measured ones (in Carrier and Wei, arXiv:cond-mat/0403409), while its gaps are usually too narrow, and its spin splittings have had only one test against measurement (Sakano et al., arXiv:1205.3005)."}, "notes": ["The bands, and so the gap, were made self-consistent with spin–orbit coupling, with no atom moved.", "The crystal has an inversion, which with time reversal keeps every level twofold, so no band's spins are split.", "Coordinates of k are in the reciprocal axes of the conventional cell.", "The remaining notes are on the crystal's structure and ground state.", "The gap of a halide in r²SCAN+rVV10 is typically 25 to 35% too narrow, by our tests."], "caution": "The crystal's structure or ground state is in some doubt; see the notes after the results.", "values": {"r²SCAN_gap_without_the_coupling_eV": 6.6, "r²SCAN_gap_with_the_coupling_eV": 6.6, "valence_top_at": "zone-boundary point k = (0.5, 0, −0.5)", "conduction_bottom_at": "zone-boundary point k = (0.5, 0, −0.5)", "valence_spin_splitting_meV": 0, "valence_spin_splitting_coefficient_α_eV_Å": 0, "conduction_spin_splitting_meV": 0, "conduction_spin_splitting_coefficient_α_eV_Å": 0}, "structure": {"cell": {"a": 5.892, "b": 9.005, "c": 6.028, "beta": 98.04}, "sites": [["K", "2e", 0.1272, 0.25, 0.2257], ["B", "2e", 0.612, 0.25, 0.7283], ["Cl", "2e", 0.2978, 0.25, 0.7423], ["Cl", "2e", 0.6561, 0.25, 0.4289], ["Cl", "4f", 0.2545, 0.5832, 0.1261]], "relaxed_in": "r²SCAN+rVV10", "starting_structure": "a calculated one from the Open Quantum Materials Database"}, "ground_state": {"method": "r²SCAN+rVV10", "program": "dft", "energy_above_hull_meV_per_atom": 12, "magnetic_order": "none"}, "notes_on_the_results": {"notes": ["Without the coupling, neither edge is a threefold level that lies clear of the other bands, so no split-off energy is given.", "The remaining notes are on the crystal's structure and ground state.", "The crystal lies 12 meV per atom above another structure of this formula, one from our own calculations in space group I-42m."]}, "run_times": {"this_property": ["r²SCAN single point, 2 runs (12 atoms): 9 s (36 k-points) and 13 s (120 k-points) on 4 vCPUs (Intel Xeon).", "r²SCAN single point with band energies (12 atoms, 36 k-points, bands at 94 k-points): 7 s on 16 vCPUs (Intel Xeon).", "r²SCAN single point with band energies, 2 runs (12 atoms, 36 k-points): 9 s (bands at 10 k-points) and 14 s (bands at 22 k-points) on 4 vCPUs (Intel Xeon).", "r²SCAN+SOC single point with band energies (12 atoms, 36 k-points, with a search for the band edges over many further k-points): 16 s on 16 vCPUs (Intel Xeon).", "Together these used 9.1 vCPU-minutes."]}}